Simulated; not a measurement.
{"formula": "BiTiTaO6", "space_group": "P-31c", "property": "dielectric response", "method": {"name": "r²SCAN perturbation theory, at 0 K", "program": "dft", "known_error": "In our tests of r²SCAN on salts of Pb or Bi, without spin–orbit coupling, no electronic permittivity under 10 was compared with a measurement."}, "notes": ["The indices and the reflectance, at normal incidence, hold well below the gap and above the vibrations, and the polarisability is by Clausius and Mossotti's relation. A single permittivity is a mean over directions, and the single index and the reflectance follow from the mean electronic permittivity. The principal indices are listed lowest first, and the birefringence is their spread.", "Tensors have x along a and y in the plane of a and b, and a Born tensor is that of the atom at its site's listed position, with a row for each direction of the field.", "The listed frequencies are harmonic, at Γ and transverse, with each degenerate set given once, and a negative one is imaginary. Stability away from Γ wasn't calculated.", "The remaining notes are on the crystal's structure and ground state.", "With spin–orbit coupling a gap in r²SCAN is usually too narrow, so it needn't be nearer the real one than the gap without."], "structure": {"cell": {"a": 5.217, "c": 9.897}, "sites": [["Bi", "2b", 0, 0, 0], ["Ti", "2c", "1/3", "2/3", 0.25], ["Ta", "2d", "2/3", "1/3", 0.25], ["O", "12i", 0.0032, 0.3707, 0.1413]], "relaxed_in": "r²SCAN", "starting_structure": "a calculated one from the Alexandria database"}, "values": {"static_permittivity": null, "electronic_permittivity": 5.83, "ionic_permittivity": null, "refractive_index": 2.42, "principal_refractive_indices": [2.346, 2.449, 2.449], "birefringence": 0.103, "reflectance_below_the_gap": 0.172, "electronic_polarisability_Å3_per_formula_unit": 17.2, "static_permittivity_tensor": null, "electronic_permittivity_tensor": [[6.0, 0, 0], [0, 6.0, 0], [0, 0, 5.51]], "born_charges_e": [{"site": "Bi", "mean": 5.5, "tensor": [[5.1, -0.02, 0], [0.02, 5.1, 0], [0, 0, 6.32]]}, {"site": "Ti", "mean": 5.77, "tensor": [[6.53, 0, 0], [0, 6.53, 0], [0, 0, 4.23]]}, {"site": "Ta", "mean": 6.84, "tensor": [[7.74, 0, 0], [0, 7.74, 0], [0, 0, 5.04]]}, {"site": "O", "mean": -3.02, "tensor": [[-3.49, -0.37, 0.93], [-0.34, -2.97, -1.49], [0.88, -1.36, -2.6]]}], "infrared_active_frequencies_cm-1": [10, 60, 77, 85, 181, 185, 229, 335, 343, 416, 423, 487, 502, 548], "permittivity_that_each_adds": null, "other_optical_frequencies_cm-1": [-17, 93, 132, 145, 224, 257, 277, 314, 342, 350, 419, 451, 458, 546, 615, 653, 658, 696, 742, 745], "highest_polar_longitudinal_frequency_cm-1": 709}, "ground_state": {"method": "r²SCAN", "program": "dft", "energy_above_hull_meV_per_atom": 21, "magnetic_order": "none"}, "notes_on_the_results": {"notes": ["The static permittivity is too unsure to count as a result. A polar vibration, at 10 cm⁻¹, is too near zero to tell whether the crystal would distort, since for such a vibration a real frequency under 20 cm⁻¹ can't be told from an imaginary one. As calculated, the static permittivity would be 107 in the plane of a and b and 408 along c, with a mean of 207.", "The lowest optical vibration's kinetic energy is 69% Ta and 30% Ti, and the highest one's 100% O.", "The structure's symmetry forbids piezoelectricity.", "The remaining notes are on the crystal's structure and ground state.", "Without spin–orbit coupling, a wide gap in r²SCAN of an oxide of Bi is typically within about 10% of the measured edge of absorption."]}, "run_times": {"this_property": ["r²SCAN DFPT Γ-point phonons, permittivity and Born charges with their ground state (18 atoms, 75 k-points, further k-points of its own for the field's response): 34 s on 16 vCPUs (AMD EPYC).", "r²SCAN DFPT Γ-point phonons with their ground state (18 atoms, 320 k-points): 77 s on 16 vCPUs (AMD EPYC).", "Together these used 30 vCPU-minutes."]}}